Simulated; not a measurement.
{"formula": "Ca2Hf7O16", "space_group": "R-3", "property": "vacancy", "of": {"defect": "Ca vacancy", "charge": 0}, "method": {"name": "r²SCAN supercell, relaxed in a fixed cell", "program": "dft", "known_error": "In 25 pure metals the vacancy's energy was 0.3 eV from the measured one on average and up to 1.1 eV off, and five vacancies other than O's in compounds with a gap were 0.2 to 1.1 eV too low; no alloy or metallic compound was checked, and of magnetic compounds only two oxides, whose O vacancies were 0.3 and 0.9 eV too high."}, "notes": ["It is in a supercell of 100 atoms that repeats every 11.4 Å.", "In the compound the chemical potential of Ca is at most its element's, and wherever it is lower, the vacancy costs less by as much.", "Only the neutral defect was calculated, though in a crystal with a gap a charged one may cost less.", "The values leave out spin–orbit coupling.", "The remaining notes are on the crystal's structure and ground state.", "The gap in r²SCAN is typically 20 to 30% too narrow, by our tests."], "caution": "Some of these results are doubtful; see the notes after them.", "structure": {"cell": {"a": 6.327, "c": 26.355}, "sites": [["Ca", "6c", 0, 0, 0.3333], ["Hf", "3a", 0, 0, 0], ["Hf", "18f", 0.0016, 0.3725, 0.8859], ["O", "6c", 0, 0, 0.238], ["O", "6c", 0, 0, 0.4263], ["O", "18f", 0.0076, 0.2882, 0.9596], ["O", "18f", 0.0135, 0.2876, 0.1361]], "relaxed_in": "r²SCAN", "starting_structure": "a calculated one from the Materials Project"}, "values": {"formation_energy_with_its_atom_put_in_its_element_eV": 9.89, "element_as": "fcc Ca (space group Fm-3m)", "change_of_net_moment_muB": 0.0}, "ground_state": {"method": "r²SCAN", "program": "dft", "energy_above_hull_meV_per_atom": 3, "magnetic_order": "none"}, "notes_on_the_results": {"notes": ["With no atom moved, it would take 11.34 eV in a run without spin, and perhaps far less with spin.", "Relaxing moves the nearest atoms: 8 O by between 0.63 Å inwards and 0.43 Å outwards. That counts only the distance from the site, and the whole move is up to 1.83 Å. The distances that shorten by 0.4 Å or more, to under 3.6 Å, are 1 Ca–O from 4.40 to 2.44 Å, 1 O–O from 2.70 to 1.49 Å, 1 Hf–O from 4.40 to 3.21 Å, 1 O–O from 3.65 to 2.78 Å, 2 O–O from 3.87 to 3.15 Å, 2 O–O from 4.17 to 3.23 Å and 3 more, which may include new bonds.", "The crystal's gap in r²SCAN is 4.91 eV, and the vacancy leaves 2.0 electrons in it, about 0.3 eV above the valence band.", "A learned potential (PET-OMat) gave DFT its first guess, and found no other low minimum by pushing the atoms around this vacancy. Four further starting structures for DFT had a new bond between two of the vacancy's anions. One of those gave the lowest form. Also relaxed: the same site from its first guess, 0.44 eV higher (its largest move is O's 0.22 Å); the same site from a starting structure with bonded anions, 0.81 eV higher (its largest move is O's 1.39 Å, its shortest new contact is O–O at 1.49 Å and its highest filled level lies about 0.5 eV above the valence band); the same site from a starting structure with bonded anions, 0.94 eV higher (its largest move is O's 1.12 Å and its shortest new contact is O–O at 1.48 Å); the same site from a starting structure with bonded anions, 1.08 eV higher."]}, "run_times": {"this_property": ["The learned potential PET-OMat, relaxations of a supercell with a vacancy (99 atoms, 1 defect position): 72 s on 16 vCPUs (Intel Xeon).", "r²SCAN relaxation in a fixed cell, 7 runs (9 k-points): from 1.8 min (99 atoms, 5 steps) to 4.4 min (99 atoms, 15 steps) on 16 vCPUs (AMD EPYC), summing to 21 min.", "r²SCAN single point, 12 runs (99 atoms): from 36 s (9 k-points) to 2.4 min (9 k-points, spin-polarised) on 16 vCPUs (AMD EPYC), summing to 22 min.", "r²SCAN single point, 2 runs (25 atoms): 6 s (36 k-points) and 21 s (64 k-points) on 4 vCPUs.", "Together these used 12 vCPU-hours.", "Its runs, timed or not, include those on the perfect crystal, but not any shared ones behind its element's energy."]}}